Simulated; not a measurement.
{"material": "Pm-3m SmRh(111) on Pm-3m Pd₃Sn(111)", "family": "joints between two conductors", "design": {"substrate": "Pd3Sn", "film": "SmRh", "fit": 1}, "method": "One abrupt interface between two stoichiometric slabs in vacuum, at 0 K, with the film strained to the substrate. Indices are on the axes of each space group's standard setting. Each crystal was relaxed beforehand in r²SCAN+rVV10 in VASP. The learned potential PET-MAD ranked its faces and endings, and with D3 chose the arrangement, and but for magnetic metals and some other magnets set the film's thinning and inner displacements and each slab's far face, which DFT holds as they are. r²SCAN+rVV10 in our DFT code (PAW, 480 eV, dipole correction) relaxed up to 6 Å on each side of the interface, and the same atoms of each slab alone, for up to three pairs of endings. The values are those of the pair with the highest work of separation less the cost of its two cuts, which is the potential's less what the bare slabs gain in DFT.", "check_against_measurements": {"summary": "The works were compared with published values for 30 pairs. The 6 pairs of solid elements, whose values rest on estimated surface energies, were 0.27 J/m² off (root mean square), but the 24 of a metal on a carbide, nitride or boride, mostly measured as liquid drops and then raised by 28% (the median by which the solid metals' calculated surface energies exceed their liquids' measured surface tensions), were 1.3 J/m² too high on average, and their differences hardly beat predicting none (1.15 against 1.26 J/m²). The work functions of 41 faces, nearly all of elements, were 0.31 eV off, and 0.11 eV too low on average. Works between other compounds, and the distance, are unchecked. About a fifth of the library was added after this comparison: most of its magnets, ordered alloys and semimetals, every crystal of over 24 atoms, and those with Pr, Nd or a noble gas.", "properties": {"work of separation": {"bar": "missed, with an error in a change of 1.18 J/m², against a bar of 0.45 and 1.44 for predicting no change", "least_change_taken_as_resolved": "1.45 J/m²"}, "contact potential": {"bar": "missed, with an error in a change of 0.41 eV, against a bar of 0.30 and 0.82 for predicting no change", "least_change_taken_as_resolved": "0.45 eV"}}}, "known_limit": "Where our DFT code holds a lanthanide's 4f shell in the core, it uses pslibrary's PAW files with an added f projector. That projector was set by agreement with VASP, so a repeat in VASP isn't wholly independent.", "warnings": ["The 4f electrons of Sm are held in the core, as for a trivalent atom, by pslibrary's PAW files with an added f projector that was set by agreement with VASP.", "Nothing tests how far the two crystals would react in time, or whether this interface could be grown. Other faces, endings or oxygen contents can give very different values."], "substrate": {"formula": "Pd3Sn", "space_group": "Pm-3m", "lattice_lengths_A": [3.993, 3.993, 3.993], "face": "(111)", "cells_in_the_ending": 1, "outer_planes_before_relaxing": "Pd₃Sn, Pd₃Sn at 2.3 Å", "on_the_relaxed_bare_face": "each element's outermost atom lies at a depth of 0.0 Å for Sn and 0.0 Å for Pd", "bare_work_function_eV": 4.74}, "film": {"formula": "SmRh", "space_group": "Pm-3m", "lattice_lengths_A": [3.468, 3.468, 3.468], "face": "(111)", "cells_in_the_ending": 1, "outer_planes_before_relaxing": "Rh, Sm at 1.0 Å, Rh at 2.0 Å", "on_the_relaxed_bare_face": "each element's outermost atom lies at a depth of 0.0 Å for Rh and 0.3 Å for Sm", "note": "The lattice lengths are the unstrained crystal's, and the bare levels the strained film's.", "bare_work_function_eV": 3.79}, "fit": "4 cells of SmRh(111) on 3 of Pd₃Sn(111), with [1-10] along [1-21], in 82.9 Å² and 108 atoms; the film is strained by −0.3% and −0.3% in the plane and +0.4% along its normal", "values": {"work_of_separation_J_per_m2": 2.79, "shortest_distance_across_A": 2.67, "contact_potential_eV": -0.95}, "standard_errors": {}, "definitions": {"work_of_separation_J_per_m2": "The energy to part the interface into two relaxed slabs, with the film still strained.", "shortest_distance_across_A": "The shortest distance between an atom of the substrate and one of the film.", "contact_potential_eV": "The film's work function less the substrate's, on the bare faces that join."}, "search": ["the learned potential PET-MAD, with D3's dispersion, relaxed 32 placings of 2 pairs of endings, and has a work of separation of 3.03 J/m² for this one", "Pd₃Sn ends, before relaxing and in one cell of its face, in Pd₃Sn, Pd₃Sn at 2.3 Å", "SmRh ends, before relaxing and in one cell of its face, in Rh, Sm at 1.0 Å, Rh at 2.0 Å", "the potential has no spin, and was given Y in place of Sm"], "other_endings": ["in the same DFT with SmRh ending in Sm, Rh at 1.0 Å, Sm at 2.0 Å, which ranks 0.78 J/m² behind: contact potential −2.18 eV and work of separation 2.03 J/m², with a bare work function of 2.56 eV for SmRh and Sm–Pd nearest across (its joined cell's furthest atom, of Pd, moved 1.27 Å; less sure, for a rearranged joined cell)"], "bonding": "shortest distance across 2.67 Å (Rh–Sn, the film's atom first); contacts within 1.17 times their covalent radii and 0.7 Å of both atoms' shortest: Rh–Sn 3.6 per nm² at 2.67–2.68 Å, Rh–Pd 10.9 per nm² at 2.71–2.77 Å, Sm–Pd 10.9 per nm² at 2.98–3.04 Å, Sm–Sn 3.6 per nm² at 3.27–3.28 Å", "structure": {"cell_A": [[0.0, 9.781, 0.0], [-8.471, -4.89, 0.0], [0.0, 0.0, 35.84]], "symbols": "Pd Pd Pd Sn Pd Pd Pd Sn Pd Pd Pd Sn Pd Pd Pd Sn Pd Pd Pd Sn Pd Pd Pd Sn Pd Pd Pd Sn Pd Pd Pd Sn Pd Pd Pd Sn Pd Pd Pd Sn Pd Pd Pd Sn Pd Pd Pd Sn Pd Pd Pd Sn Pd Pd Pd Sn Pd Pd Pd Sn Sm Rh Sm Rh Sm Rh Sm Rh Sm Rh Sm Rh Sm Rh Sm Rh Sm Rh Sm Rh Sm Rh Sm Rh Sm Rh Sm Rh Sm Rh Sm Rh Sm Rh Sm Rh Sm Rh Sm Rh Sm Rh Sm Rh Sm Rh Sm Rh", "substrate_atoms": 60, "positions_from_the_learned_potential_A": [[-1.4, 0.81, 7.23], [-2.82, 3.26, 7.22], [-4.23, 0.81, 7.22], [-5.65, 3.26, 7.13], [-4.25, 2.45, 9.47], [-2.82, -0.0, 9.48], [-1.41, 2.45, 9.48], [-8.47, 4.89, 9.46], [-7.06, 4.08, 11.76], [-5.65, 1.63, 11.76], [-4.24, 4.08, 11.76], [-2.82, 1.63, 11.76], [-1.42, 0.82, 14.06], [-2.82, 3.25, 14.06], [-4.23, 0.82, 14.06], [-5.66, 3.25, 14.08], [-4.23, 2.48, 16.4], [-2.86, -0.02, 16.4], [-1.38, 2.43, 16.4], [-5.59, -0.03, 16.28], [-4.23, 5.7, 7.23], [-5.65, -1.63, 7.22], [-7.06, 5.71, 7.22], [-0.0, 3.26, 7.13], [-7.07, -2.44, 9.47], [-5.65, 4.89, 9.48], [-4.23, -2.44, 9.48], [-2.82, 4.89, 9.46], [-1.41, 4.08, 11.76], [-0.0, 1.63, 11.76], [-7.06, -0.82, 11.76], [-5.65, -3.26, 11.76], [-4.24, 5.7, 14.03], [-5.64, -1.63, 14.03], [-7.06, -4.07, 14.03], [-8.47, -1.61, 14.08], [-7.04, -2.42, 16.36], [-5.68, 4.9, 16.36], [-4.23, 7.31, 16.36], [-0.01, 0.07, 16.29], [-7.05, 0.81, 7.23], [-8.47, 3.26, 7.22], [-1.41, 5.71, 7.22], [-2.83, -1.63, 7.13], [-1.42, 7.34, 9.47], [-0.0, 4.89, 9.48], [-7.06, 2.45, 9.48], [-5.64, -0.0, 9.46], [-4.24, -0.82, 11.76], [-2.82, 6.52, 11.76], [-1.41, 8.97, 11.76], [0.0, 6.52, 11.76], [-7.05, 0.83, 14.05], [-0.01, 8.15, 14.05], [-1.4, 5.69, 14.05], [-2.81, 8.14, 14.08], [-1.43, 7.25, 16.39], [-8.38, 0.03, 16.39], [-7.12, 2.51, 16.39], [-2.88, 4.85, 16.29], [-4.23, -0.8, 28.71], [-2.82, 1.64, 27.7], [-1.41, -0.81, 26.81], [-4.23, -0.81, 25.93], [-2.82, 1.64, 24.88], [-1.41, -0.81, 23.96], [-4.23, -0.81, 22.94], [-2.83, 1.64, 21.97], [-1.38, -0.77, 21.08], [-4.27, -0.79, 20.11], [-2.82, 1.64, 18.89], [-1.22, 9.01, 18.47], [-4.23, 4.09, 28.71], [-2.82, 6.53, 27.7], [-1.41, 4.08, 26.81], [-4.23, 4.08, 25.93], [-2.82, 6.53, 24.88], [-1.41, 4.08, 23.96], [-4.24, 4.08, 22.94], [-2.82, 6.55, 21.99], [-1.45, 4.09, 21.08], [-4.2, 4.1, 20.11], [-2.83, 6.68, 18.98], [-1.54, 4.22, 18.47], [-8.47, -3.25, 28.71], [-7.06, -0.81, 27.7], [-5.64, -3.25, 26.81], [-8.47, -3.25, 25.93], [-7.06, -0.81, 24.88], [-5.64, -3.25, 23.96], [-8.47, -3.24, 22.94], [-7.09, -0.82, 22.0], [-5.65, -3.26, 21.07], [-8.47, -3.29, 20.11], [-7.19, -0.9, 18.98], [-5.65, -3.26, 18.5], [-8.47, 1.64, 28.71], [-7.06, 4.08, 27.7], [-5.64, 1.64, 26.81], [-8.47, 1.64, 25.93], [-7.06, 4.08, 24.88], [-5.64, 1.64, 23.96], [-8.47, 1.64, 22.93], [-7.04, 4.06, 21.99], [-5.63, 1.6, 21.07], [-0.0, 6.53, 20.09], [-6.92, 4.01, 18.98], [-5.7, 1.44, 18.47]], "relaxed_positions_A": [[-1.4, 0.81, 7.23], [-2.82, 3.26, 7.22], [-4.23, 0.81, 7.22], [-5.65, 3.26, 7.13], [-4.25, 2.45, 9.47], [-2.82, -0.0, 9.48], [-1.41, 2.45, 9.48], [-8.47, 4.89, 9.46], [-7.06, 4.08, 11.76], [-5.65, 1.63, 11.76], [-4.24, 4.08, 11.76], [-2.82, 1.63, 11.76], [-1.42, 0.83, 14.06], [-2.83, 3.25, 14.06], [-4.22, 0.82, 14.06], [-5.66, 3.24, 14.06], [-4.23, 2.48, 16.41], [-2.85, -0.01, 16.41], [-1.39, 2.44, 16.4], [-5.59, -0.01, 16.26], [-4.23, 5.7, 7.23], [-5.65, -1.63, 7.22], [-7.06, 5.71, 7.22], [-0.0, 3.26, 7.13], [-7.07, -2.44, 9.47], [-5.65, 4.89, 9.48], [-4.23, -2.44, 9.48], [-2.82, 4.89, 9.46], [-1.41, 4.08, 11.76], [0.0, 1.63, 11.76], [-7.06, -0.82, 11.76], [-5.65, -3.26, 11.76], [-4.24, 5.7, 14.05], [-5.64, -1.63, 14.05], [-7.06, -4.07, 14.05], [-8.47, -1.61, 14.06], [-7.04, -2.43, 16.38], [-5.67, 4.9, 16.38], [-4.22, 7.31, 16.38], [-0.02, 0.06, 16.27], [-7.05, 0.81, 7.23], [-8.47, 3.26, 7.22], [-1.41, 5.71, 7.22], [-2.83, -1.63, 7.13], [-1.42, 7.34, 9.47], [-0.0, 4.89, 9.48], [-7.06, 2.45, 9.48], [-5.64, -0.0, 9.46], [-4.24, -0.82, 11.76], [-2.82, 6.52, 11.76], [-1.41, 8.97, 11.76], [0.0, 6.52, 11.76], [-7.06, 0.82, 14.04], [0.0, 8.16, 14.06], [-1.41, 5.71, 14.05], [-2.8, 8.15, 14.07], [-1.4, 7.29, 16.39], [-8.42, 0.02, 16.37], [-7.09, 2.46, 16.37], [-2.85, 4.85, 16.27], [-4.22, -0.82, 28.95], [-2.81, 1.62, 27.94], [-1.4, -0.83, 27.06], [-4.22, -0.83, 26.18], [-2.81, 1.62, 25.12], [-1.4, -0.83, 24.21], [-4.22, -0.84, 23.11], [-2.82, 1.62, 22.11], [-1.37, -0.8, 21.19], [-4.24, -0.81, 20.2], [-2.8, 1.63, 18.9], [-1.22, 9.03, 18.51], [-4.22, 4.07, 28.95], [-2.81, 6.51, 27.94], [-1.4, 4.06, 27.06], [-4.22, 4.06, 26.18], [-2.81, 6.51, 25.12], [-1.4, 4.06, 24.21], [-4.24, 4.05, 23.11], [-2.81, 6.54, 22.13], [-1.45, 4.08, 21.19], [-4.21, 4.07, 20.21], [-2.81, 6.66, 18.99], [-1.53, 4.2, 18.51], [-8.46, -3.27, 28.95], [-7.05, -0.83, 27.94], [-5.63, -3.27, 27.06], [-8.46, -3.27, 26.18], [-7.05, -0.83, 25.12], [-5.63, -3.27, 24.21], [-8.46, -3.27, 23.11], [-7.08, -0.84, 22.13], [-5.64, -3.28, 21.19], [-8.46, -3.28, 20.21], [-7.17, -0.9, 18.98], [-5.63, -3.26, 18.55], [-8.46, 1.62, 28.95], [-7.05, 4.06, 27.94], [-5.63, 1.62, 27.06], [-8.46, 1.62, 26.18], [-7.05, 4.06, 25.12], [-5.63, 1.62, 24.21], [-8.46, 1.61, 23.1], [-7.02, 4.04, 22.13], [-5.63, 1.57, 21.18], [0.01, 6.51, 20.19], [-6.92, 3.99, 18.98], [-5.64, 1.44, 18.51]], "largest_force_eV_per_A": 0.022}, "run_times": ["structure search with the learned potential PET-MAD and D3 (108 atoms): 130 s on 16 vCPUs (Intel Xeon).", "r²SCAN+rVV10 relaxation of a slab in our DFT code, 5 runs (48 to 108 atoms): 37 to 338 s each on 16 vCPUs (AMD EPYC).", "r²SCAN+rVV10 single point of a slab in our DFT code, 5 runs (48 to 108 atoms): 28 to 394 s each on 16 vCPUs (AMD EPYC)."]}